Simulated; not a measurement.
{"subject": "Diffusion of one Al adatom at an A step (with a square microfacet), with Ti in every second site of its edge, of Al(111)", "series": ["Al adatoms at an A step (with a square microfacet) of Al(111), with a solute in its edge, in which the solute changes"], "substrate": "The cell has Al₇₈Ti₂ and one adatom, in 11.35 × 11.70 Å at 90°, and is 24.9 Å high. It was cut from the fcc crystal (a = 4.014 Å in PBEsol), with close-packed rows along x, and its lowest 40 atoms are held. The slab is the vicinal (3 2 2) face, whose straight steps have no kinks and lie only four or five rows apart. The added element's arrangement is a chosen model, and wasn't compared with others, such as mixed, clustered or misfitted ones. The clean slab was relaxed in each semilocal method, also from one random shake, which found nothing lower by over 0.02 eV. No other reconstruction was tried, whatever the real face does.", "method": {"PBEsol": "Plane-wave PAW in the DFT code, with a cutoff of 420 eV (the middle of a smooth one), 3 × 3 k-points centred on Γ, Gaussian smearing of 0.15 eV extrapolated to zero, and a dipole correction. Sites and saddles were run without spin, unless a test of each found a lower magnetic state. Each site and saddle is converged to 0.03 eV/Å on DFT's own forces, and each saddle's DFT curvature along its path is negative or nearly zero, unless a doubt says otherwise. Forces had an SCF tolerance of 1e-6 eV an atom, which is looser than the default. Each energy had the default, and the program's search for lower electronic states. In a magnetic slab that search keeps the order of the slab's moments.", "r²SCAN+rVV10": "Converged in the same way at its own lattice constant (-0.6%), with a cutoff of 450 eV. PBEsol's points didn't give its barriers, so it had a search of its own, from those paths.", "RPBE": "Converged in the same way at its own lattice constant (+1.3%), with a cutoff of 420 eV. PBEsol's points didn't give its barriers, so it had a search of its own, from those paths.", "search": "The learned potential PET-MAD-S v1.6.0, corrected to this case's 54 PBEsol points, proposed the structures. From 23 unlike places it found 10 sites and traced 16 paths between sites, and 6 exchanges with one surface atom, of which DFT followed the lowest if it came within about 0.6 eV of the hops. Every energy here is DFT's, but which sites a saddle joins, and the stability of each point in other directions, rest on that corrected potential.", "left_out": "The energies have no zero-point or thermal part, and no spin–orbit coupling. The cell is neutral, and the surface has no defects but those named."}, "known_errors": ["Against 5 measured barriers along steps, r²SCAN+rVV10's median error is 35% (0.27 eV), and against 10 measured Ehrlich–Schwoebel barriers it is 0.15 eV (120% of their mean size), with 0.68 eV the worst. PBEsol's are 39% and 136%, and RPBE's 30% and 98%. Always guessing the median measured value would err by 18% and 0.05 eV (44%), so both miss our marks. It was noticed afterwards that one measured descent probably counts from a trap at the step's brink. Counted so, r²SCAN+rVV10's median error falls to 0.10 eV (85%), which still misses. Real steps have kinks, at which descent can be easier. On flat faces, mostly of metals, r²SCAN+rVV10's barriers have a median error of 26% against 87 measurements, which misses our mark of 20%.", "Against 26 measured adsorption energies of metal atoms, nearly all on metals, r²SCAN+rVV10's median error is 26% (0.53 eV; always guessing the measured median gives 15%), and it binds too strongly in 21. That misses our mark of 10%.", "A harder search from other starts, begun on another potential, was made for 7 random cases of this sort (1 slower one had not ended, and may do worse). It changed none of 27 barriers by over 0.03 eV, and 1 more had a value in only one of the searches. Rearranged structures are only met by chance, and it met one over 0.1 eV below the usual search's lowest in none of those cases.", "In 4 random cases at steps, one more layer with a finer k-mesh and more vacuum changed barriers by a mean of 0.02 eV (4% of their mean size) and at most 0.05 eV, and adsorption energies by a mean of 0.01 eV (1% or less of their mean size) and at most 0.01 eV. It changed one case's Ehrlich–Schwoebel barriers by more, from +0.09 to -0.06 eV by a hop, and from -0.07 to -0.16 by exchange. Wider terraces weren't tried. "], "meanings": "An adsorption energy is from the clean slab and the free atom, and is negative where the atom binds. The terrace's hop runs along the step, between the first and second rows behind the edge's own. A barrier for descending counts from the lowest site at the brink, or from the terrace's if the brink has none. An Ehrlich–Schwoebel barrier is the descent's saddle less that of the terrace's hop. In an exchange the adatom takes the place of an atom of the edge, and pushes it out to the step's foot. Exchange on the terrace and along the foot isn't covered, though on some (100) faces it is the terrace's easier move.", "doubts": ["Some of these results are doubtful; see the notes after them."], "energies_eV": {"barrier for hopping along the step's foot": {"PBEsol": 0.649, "r²SCAN+rVV10": 0.654, "RPBE": 0.609}, "barrier for descending by exchange": {"r²SCAN+rVV10": 0.056}, "energy at the step's foot, from the terrace": {"PBEsol": -0.869, "r²SCAN+rVV10": -1.042, "RPBE": -0.718}, "adsorption energy at the step's foot": {"PBEsol": -3.877, "r²SCAN+rVV10": -3.775, "RPBE": -3.247}}, "not_found": ["The barrier for descending by a hop isn't given in PBEsol, as PBEsol's lowest route slides a whole endless row of the surface, which only so small a cell allows. That route's top lies 0.51 eV above the site.", "The barrier for descending by a hop isn't given in RPBE, as RPBE's lowest route slides a whole endless row of the surface, which only so small a cell allows. That route's top lies 0.47 eV above the site.", "RPBE has no barrier for descending by exchange, as it didn't converge on a saddle at the top of the path.", "The barrier for hopping on the terrace isn't given in PBEsol and RPBE, as a structure that it uses has a whole endless row of the surface slid along, which only so small a cell allows.", "The barrier for descending by a hop isn't given in r²SCAN+rVV10, as a structure that it uses has a whole endless row of the surface slid along, which only so small a cell allows.", "The Ehrlich–Schwoebel barrier by a hop isn't given in r²SCAN+rVV10, as a structure that it uses has a whole endless row of the surface slid along, which only so small a cell allows.", "The barrier for descending by exchange isn't given in PBEsol, as a structure that it uses has a whole endless row of the surface slid along, which only so small a cell allows.", "The Ehrlich–Schwoebel barrier by exchange isn't given in PBEsol, as a structure that it uses has a whole endless row of the surface slid along, which only so small a cell allows."], "agreement_between_methods": ["The barrier for hopping along the step's foot spans 0.045 eV among these 3 methods, or 7% of their mean size.", "The adsorption energy at the step's foot spans 0.630 eV among these 3 methods, or 17% of their mean size.", "They agree on the sign of each energy that more than one of them gives."], "rates_per_second": {"about": "At 25, 100, 250 and 400 °C, for crossing one copy of that saddle from the site that its barrier counts from, by transition-state theory with no tunnelling or recrossing. Every method takes PBEsol's prefactors, which treat the adatom alone, on a held slab, as a quantum harmonic oscillator. The prefactors haven't been checked against measurements, and an error of 0.1 eV in a barrier changes a rate 49-fold at 25 °C and 5.6-fold at 400 °C.", "hopping on the terrace": {"prefactor": "7.9e12, 7.8e12, 7.7e12, 7.6e12 (from vibrations of 4.5, 6.2 and 6.5 THz at the site, and 3.9 and 6.2 THz across the saddle)", "note": "The barrier is under 3 kT from 250 °C in r²SCAN+rVV10. The motion is then no longer by separate hops, and the rate is only a scale.", "r²SCAN+rVV10": "4.5e10, 1.2e11, 4.0e11, 7.7e11"}, "hopping along the step's foot": {"prefactor": "6.7e12, 6.6e12, 6.5e12, 6.4e12 (from vibrations of 4.9, 6.4 and 6.8 THz at the site, and 5.2 and 6.5 THz across the saddle)", "PBEsol": "7.1e1, 1.1e4, 3.6e6, 8.9e7", "r²SCAN+rVV10": "5.9e1, 9.7e3, 3.2e6, 8.2e7", "RPBE": "3.4e2, 3.9e4, 8.8e6, 1.8e8", "fastest_over_slowest": "5.8, 4.1, 2.7, 2.2"}, "descending by exchange": {"prefactor": "7.9e12, 7.8e12, 7.7e12, 7.6e12 (assumed to be that for hopping on the terrace, so these rates may be tenfold off or more)", "note": "The barrier is under 3 kT from 25 °C in r²SCAN+rVV10. The motion is then no longer by separate hops, and the rate is only a scale.", "r²SCAN+rVV10": "9.0e11, 1.4e12, 2.2e12, 2.9e12"}}, "sites_and_saddles_in_PBEsol": {"terrace site": {"nearest_neighbours_A": "2 Al at 2.60, 1 Al at 2.76, 1 Al at 2.77", "distance_beyond_the_edge's_row_A": -3.31, "height_over_the_edge's_row_A": 1.78, "most_displaced_atom_of_the_slab": "Al, by 0.85 Å", "adatom's_Bader_charge_e": 0.09, "adatom's_Hirshfeld_moment_muB": 0.0, "change_in_the_work_function_eV": 0.12, "atoms_around_the_adatom_A": "Al 0.00 0.00 0.00; Al -1.06 1.02 -2.14; Al 1.20 -1.83 -1.41; Al -1.70 -1.65 -1.42; Al 1.83 0.83 -1.91; Al 0.27 3.32 -2.47; Al -0.52 -1.04 -3.99"}, "saddle on the terrace, whose barrier isn't given": {"energy_over_the_terrace_site_eV": 0.284, "nearest_neighbours_A": "1 Al at 2.66, 1 Al at 2.67, 1 Al at 2.72", "distance_beyond_the_edge's_row_A": -3.08, "height_over_the_edge's_row_A": 1.97, "most_displaced_atom_of_the_slab": "Al, by 0.15 Å", "adatom's_Bader_charge_e": 0.09, "adatom's_Hirshfeld_moment_muB": 0.0, "change_in_the_work_function_eV": 0.04, "adatom's_rough_share_of_the_motion_along_the_path": 0.53, "atoms_around_the_adatom_A": "Al 0.00 0.00 0.00; Al 1.41 -1.25 -1.88; Al -0.16 1.29 -2.33; Al -1.60 -1.19 -1.85; Al -0.10 -3.46 -1.32; Al 2.69 1.23 -2.31; Al -3.00 1.26 -2.34"}, "site at the brink": {"energy_over_the_terrace_site_eV": -0.048, "nearest_neighbours_A": "1 Al at 2.57, 1 Al at 2.61, 1 Al at 2.77, 1 Ti at 2.96", "distance_beyond_the_edge's_row_A": -0.7, "height_over_the_edge's_row_A": 1.62, "most_displaced_atom_of_the_slab": "Al, by 0.93 Å, with its neighbours 1 Al at 2.60, 1 Al at 2.62, 1 Al at 2.75, 1 Al at 2.77, 1 Al at 2.80, 1 Al at 2.94, 1 Al at 3.03, 1 Ti at 3.05, 1 Al at 3.10 Å", "adatom's_Bader_charge_e": 0.0, "adatom's_Hirshfeld_moment_muB": 0.0, "change_in_the_work_function_eV": 0.16, "atoms_around_the_adatom_A": "Al 0.00 0.00 0.00; Al -0.79 -1.78 -1.68; Al 1.03 1.19 -2.09; Al -1.87 0.98 -1.79; Ti 2.08 -1.26 -1.69; Ti -3.53 -1.35 -1.75; Al 0.91 -0.83 -4.00"}, "saddle of the descent by a hop, whose barrier isn't given": {"energy_over_the_terrace_site_eV": 0.459, "nearest_neighbours_A": "1 Ti at 2.57, 1 Al at 2.64", "distance_beyond_the_edge's_row_A": 0.84, "height_over_the_edge's_row_A": 1.73, "most_displaced_atom_of_the_slab": "Al, by 1.66 Å, with its neighbours 1 Al at 2.62, 1 Ti at 2.69, 1 Al at 2.76, 1 Al at 2.77 Å", "adatom's_Bader_charge_e": 0.04, "adatom's_Hirshfeld_moment_muB": 0.0, "change_in_the_work_function_eV": 0.09, "adatom's_rough_share_of_the_motion_along_the_path": 0.9, "atoms_around_the_adatom_A": "Al 0.00 0.00 0.00; Ti 1.23 0.34 -2.23; Al -1.71 0.23 -2.00; Al -0.23 2.62 -2.26; Al -0.10 -1.80 -3.17; Al 2.59 2.65 -2.34"}, "saddle of the descent by exchange, whose barrier isn't given": {"energy_over_the_terrace_site_eV": 0.054, "nearest_neighbours_A": "1 Al at 2.52, 2 Al at 2.63, 1 Ti at 2.94, 1 Ti at 3.48", "distance_beyond_the_edge's_row_A": -0.48, "height_over_the_edge's_row_A": 1.18, "most_displaced_atom_of_the_slab": "Al, by 1.56 Å, with its neighbours 1 Al at 2.52, 1 Al at 2.54, 1 Al at 2.64, 1 Ti at 2.75, 1 Al at 2.91, 1 Ti at 3.19 Å", "adatom's_Hirshfeld_moment_muB": 0.0, "change_in_the_work_function_eV": 0.1, "adatom's_rough_share_of_the_motion_along_the_path": 0.32, "atoms_around_the_adatom_A": "Al 0.00 0.00 0.00; Al 0.54 -2.13 -1.24; Al 1.58 1.44 -1.53; Al -1.40 1.50 -1.64; Ti -2.44 -0.99 -1.30; Ti 3.05 -1.01 -1.33; Al 1.47 -0.54 -3.49; Al -1.34 -0.48 -3.61"}, "site at the step's foot": {"energy_over_the_terrace_site_eV": -0.869, "nearest_neighbours_A": "1 Al at 2.65, 2 Al at 2.71, 1 Ti at 2.72, 1 Al at 2.74", "distance_beyond_the_edge's_row_A": 2.42, "height_over_the_edge's_row_A": -0.19, "most_displaced_atom_of_the_slab": "Al, by 0.24 Å", "adatom's_Bader_charge_e": -0.13, "adatom's_Hirshfeld_moment_muB": 0.0, "change_in_the_work_function_eV": 0.09, "atoms_around_the_adatom_A": "Al 0.00 0.00 0.00; Al 1.41 0.15 -2.25; Al -0.16 -2.22 -1.54; Al -1.68 0.13 -2.12; Ti 1.39 2.29 -0.50; Al -1.47 2.29 -0.31; Al -0.08 2.53 -2.76; Al 2.73 -2.27 -1.75; Al -2.98 -2.31 -1.75"}, "saddle along the step's foot": {"energy_over_the_terrace_site_eV": -0.22, "nearest_neighbours_A": "1 Al at 2.58, 1 Al at 2.72, 2 Al at 2.82", "distance_beyond_the_edge's_row_A": 2.85, "height_over_the_edge's_row_A": -0.28, "most_displaced_atom_of_the_slab": "Al, by 0.54 Å", "adatom's_Bader_charge_e": 0.04, "adatom's_Hirshfeld_moment_muB": 0.0, "change_in_the_work_function_eV": 0.02, "adatom's_rough_share_of_the_motion_along_the_path": 0.88, "atoms_around_the_adatom_A": "Al 0.00 0.00 0.00; Al 0.00 0.64 -2.50; Al 0.00 2.70 -0.36; Al -1.41 -1.82 -1.63; Al 1.41 -1.82 -1.63; Al 2.84 0.54 -2.10; Al -2.84 0.54 -2.10; Ti -2.86 2.74 -0.49; Ti 2.86 2.74 -0.49"}}, "clean_surface": {"work_function_eV": {"PBEsol": 3.97, "r²SCAN+rVV10": 4.0, "RPBE": 3.83}, "largest_Hirshfeld_moment_of_an_atom_muB": {"PBEsol": 0.0, "r²SCAN+rVV10": 0.99, "RPBE": 0.4}}, "free_atom": {"moment_muB": {"PBEsol": 1.0, "r²SCAN+rVV10": 1.0, "RPBE": 1.0}}, "notes_on_the_results": {"doubts": ["At the terrace site an atom far from the adatom has moved by 0.8 Å, so its energy probably depends on the cell's size.", "At the site at the brink an atom far from the adatom has moved by 0.8 Å, so its energy probably depends on the cell's size.", "At the saddle of the descent by exchange an atom far from the adatom has moved by 0.4 Å, so its energy probably depends on the cell's size.", "The clean slab is magnetic in r²SCAN+rVV10 (up to 0.99 μB on an atom) and RPBE (up to 0.40 μB on an atom), but not in PBEsol. That magnetism may be an error of the functional, which its values then carry."]}, "run_times": ["r²SCAN+rVV10 relaxation of a bulk metal in the DFT code (1 atoms): 7 s on 8 vCPUs (AMD EPYC).", "r²SCAN+rVV10 relaxation of a clean slab (80 atoms): 371 s on 16 vCPUs (AMD EPYC).", "PBEsol relaxation of a bulk metal in the DFT code (1 atoms): 5 s on 8 vCPUs (AMD EPYC).", "PBEsol relaxation of a clean slab, 2 runs (80 atoms): 11 to 16 s each on one H100.", "search for sites and paths on the learned potential PET-MAD-S v1.6.0 (81 atoms): 843 s on 8 vCPUs (Intel Xeon).", "PBEsol single points that steer the search in the DFT code, 8 runs (81 atoms): 14 to 22 s each on one H100.", "search for sites and paths on the learned potential PET-MAD-S v1.6.0, corrected to the DFT points so far, 11 runs (81 atoms): 303 to 1,439 s each on 16 vCPUs (AMD EPYC, Intel Xeon).", "PBEsol points that settle a minimum, and its search for lower states, in the DFT code, 5 runs (81 atoms): 26 to 34 s each on one H100.", "PBEsol points that settle a saddle, and its search for lower states, in the DFT code, 5 runs (81 atoms): 25 to 42 s each on one H100.", "PBEsol single point of a clean slab, with the search for lower states, in the DFT code (80 atoms): 16 s on one H100.", "PBEsol states of a free atom in the DFT code (1 atoms): 65 s on 8 vCPUs (AMD EPYC).", "PBEsol single points for the adatom's vibrations in the DFT code, 6 runs (81 atoms): 16 to 25 s each on one H100.", "r²SCAN+rVV10 single point of a clean slab, with the search for lower states, in the DFT code (80 atoms): 31 s on one H100.", "r²SCAN+rVV10 states of a free atom in the DFT code (1 atoms): 222 s on 8 vCPUs (AMD EPYC).", "r²SCAN+rVV10 points that settle a minimum, and its search for lower states, in the DFT code, 7 runs (81 atoms): 33 to 42 s each on one H100.", "r²SCAN+rVV10 points that settle a saddle, and its search for lower states, in the DFT code, 8 runs (81 atoms): 33 to 81 s each on one H100.", "r²SCAN+rVV10 single points that steer the search in the DFT code, 8 runs (81 atoms): 12 to 16 s each on one H100.", "search for sites and paths on the learned potential PET-MAD-S v1.6.0, corrected to the DFT points so far, 4 runs (81 atoms): 518 to 1,012 s each on 8 vCPUs (AMD EPYC, Intel Xeon).", "RPBE relaxation of a bulk metal in the DFT code (1 atoms): 6 s on 8 vCPUs (AMD EPYC).", "RPBE relaxation of a clean slab, 2 runs (80 atoms): 11 to 24 s each on one H100.", "RPBE single point of a clean slab, with the search for lower states, in the DFT code (80 atoms): 33 s on one H100.", "RPBE states of a free atom in the DFT code (1 atoms): 41 s on 8 vCPUs (AMD EPYC).", "RPBE points that settle a minimum, and its search for lower states, in the DFT code, 4 runs (81 atoms): 29 to 37 s each on one H100.", "RPBE points that settle a saddle, and its search for lower states, in the DFT code, 9 runs (81 atoms): 29 to 83 s each on one H100.", "RPBE single points that steer the search in the DFT code, 12 runs (81 atoms): 12 to 22 s each on one H100."]}